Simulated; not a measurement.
{"formula": "La6FeCu2", "space_group": "P2_1/c", "property": "Mössbauer parameters", "of": {"nucleus": "57Fe"}, "method": {"name": "r²SCAN", "program": "dft", "known_error": "In our tests its isomer shifts missed 37 measured ones by 0.07 mm/s on average, and its splittings were typically a quarter off, but far more in FeSi, FeP and FeSe and where d orbitals are nearly degenerate."}, "notes": ["The parameters are for atoms at rest. Velocities are for the γ ray of 14.41 keV. The splitting has the sign of eQVzz, for the excited level's tabulated quadrupole moment Q of +160 mb (Stone, IAEA, INDC(NDS)-0833, 2021).", "The isomer shift is against α-iron, at room temperature, from the density at the nucleus by a straight line that is fitted to the measured shifts of 37 sites.", "The remaining notes are on the crystal's structure and ground state.", "r²SCAN puts the magnetic metals Cr, Fe and Co too low in energy beside many of their compounds, so one that has been made can seem unstable, most of all where that element is among its competing phases."], "values": {"sites": {"Fe": {"isomer_shift_mm_per_s": -0.7, "quadrupole_splitting_mm_per_s": -0.75, "Vzz_1e21_V_per_m2": -4.46, "asymmetry": 0.24, "Vzz_axis": "towards a neighbouring La"}}}, "structure": {"cell": {"a": 6.933, "b": 7.366, "c": 12.309, "beta": 121.21}, "sites": [["La", "4e", 0.1151, 0.0405, 0.2524], ["La", "4e", 0.2483, 0.7024, 0.0713], ["La", "4e", 0.3608, 0.1935, 0.0613], ["Fe", "2a", 0, 0, 0], ["Cu", "4e", 0.313, 0.0884, 0.7644]], "relaxed_in": "r²SCAN", "starting_structure": "a calculated one from the Alexandria database"}, "ground_state": {"method": "r²SCAN", "program": "dft", "energy_above_hull_meV_per_atom": 127, "magnetic_order": "none", "kind_of_order_is_decided_in_this_method": false}, "notes_on_the_results": {"notes": ["By Löwdin's projections, Fe's d orbitals hold 7.08 electrons, and dxy + dx²−y² − (dxz + dyz)/2 − dz² is +0.02, with z along the axis of Vzz. These counts move charge from anions to cations, so they compare only between sites with like neighbours, and to about 0.03 electron. A positive imbalance makes Vzz more positive, but uneven p orbitals, which aren't counted, often outweigh it."]}, "run_times": {"this_property": ["r²SCAN single point with electric field gradients, 2 runs (18 atoms): 48 s (168 k-points) and 75 s (360 k-points) on 16 vCPUs (Intel Xeon).", "r²SCAN single point (18 atoms, 168 k-points): 92 s on 16 vCPUs (Intel Xeon).", "Together these used 57 vCPU-minutes."]}}